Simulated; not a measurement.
{"formula": "Sr3MgPtO6", "space_group": "R-3c", "property": "point defect", "of": {"defect": "interstitial H"}, "method": {"name": "r²SCAN supercell at one k-point, searched from several starting structures in PBEsol, corrected for its size, and set against HSE06's band edges", "program": "VASP 6.6.1, with our DFT code for the band edges and the permittivity, and pydefect 0.10.1 for the correction"}, "notes": ["Charges from +1 to −1 were calculated, in a supercell of 66 atoms whose images lie 9.6 Å apart. There, at one mean-value k-point, away from Γ, VASP relaxed eleven defect structures with PBEsol, and then, with r²SCAN, the best at each charge that the defect held. A relaxation stops, often at its first step in the second functional, once it is predicted to gain under 4 meV more in the first or 8 meV in the second, and that gain is counted. One that runs out of steps may have up to 50 meV left. The size correction (after Kumagai and Oba) uses a static permittivity of 11.6 to 11.9 by axis.", "The band edges are HSE06's, by our DFT code, 4.5 eV apart. Aligned by the mean electrostatic potential, HSE06's valence-band top lies 0.89 eV below r²SCAN's, and its conduction-band bottom 0.49 eV above r²SCAN's, whose gap is 3.11 eV with the supercell's settings. These values leave out spin–orbit coupling, which narrows the ground state's gap by 0.07 eV. Unless it is said below, a deep level stays put while those edges move, so its depth changes by that edge's shift.", "Only its likeliest places were calculated, so a lower one may have been missed. Only the nearest neighbours are listed, so longer bonds may be left out.", "The remaining notes are on the crystal's structure and ground state.", "In our tests on compounds of Rh, Ir, Pd, Pt or Au with oxygen or a halogen, the gap in r²SCAN was typically 30 to 50% narrower than HSE06's, which may itself be too wide."], "caution": "Some of these results are doubtful; see the notes after them.", "structure": {"cell": {"a": 9.637, "c": 11.114}, "sites": [["Sr", "18e", 0.3655, 0, 0.25], ["Mg", "6a", 0, 0, 0.25], ["Pt", "6b", 0, 0, 0], ["O", "36f", 0.0211, 0.1724, 0.3841]], "relaxed_in": "r²SCAN", "starting_structure": "a measured one from the Crystallography Open Database"}, "values": {"stable_charges": null, "transition_levels": null, "formation_energy_with_fermi_level_at_valence_band_top_eV": null, "formation_energy_with_fermi_level_in_mid_gap_eV": null}, "ground_state": {"method": "r²SCAN", "program": "our DFT code", "energy_above_hull_meV_per_atom": 0, "magnetic_order": "none"}, "notes_on_the_results": {"notes": ["The defect's levels aren't settled, since at a charge of −1 a run didn't finish or didn't settle.", "The study goes on without counting those runs of the defect, so none of the numbers below is settled. As the Fermi level rises through the gap, the defect's charge goes from +1 to −1. (+1/−1) lies 2.53 eV above the valence-band top and 1.96 eV below the conduction-band bottom. It takes more than one electron at once (negative U), and there the charge 0 lies 0.22 eV higher. A missing state could only deepen the donor level.", "At a charge of +1, it has 1 O at 1.01 Å. At a charge of −1, it has 1 O at 1.05 Å, and one O atom has moved 1.0 Å away from it.", "Formation energy, not settled: 2.05 eV with the Fermi level in mid-gap (−0.19 eV at the valence-band top and 0.38 eV at the conduction-band bottom), under the conditions of growth that favour the defect most, with a chemical potential, counted from the element at 0 K, of −1.05 eV for H, in equilibrium with elemental Pt, solid MgO from the Materials Project, solid SrO from the Materials Project and solid Sr(OH)₂ from the Materials Project. Steam and other gaseous compounds are counted only as solids at 0 K, so in a crystal that hydrogen reduces easily the true energy is higher. Where the energy is below zero, the defect would form until it had moved the Fermi level. From H₂ gas at 1000 K and 1 bar, whatever else that would form, H⁺ costs −0.53 eV with the Fermi level at the valence-band top.", "At a charge of −1 the defect can capture a hole from the valence-band top, which frees 2.31 eV. Its luminescence isn't settled, since its levels aren't, so these numbers are only for information. The atoms then rearrange, by 8.5 amu^½ Å in mass-weighted distance, and give 1.06 eV to phonons, so the emission peaks at 1.25 eV. Of that relaxation, 0.28 eV is the correction for the cell's size, mostly for the ions' polarisation beyond it. The motion and its forces are only those within the cell. An atom moves by 1.5 Å or more, so that distance is too long if a like site lies nearer. By the forces that set off that motion, the phonons' mean energy is 69 meV, and so the Huang–Rhys factor is 15. That makes the band 0.64 eV wide at half its height in the cold, and 0.68 eV at 300 K. The two states' parabolas cross 0.37 eV up, which is the classical barrier to capture without light. Any error in HSE06's gap passes into these energies. This capture is at the level (0/−1), 2.31 eV above the valence-band top and 2.18 eV below the conduction-band bottom. That isn't among the levels above, since the state at a charge of 0 misses being stable by 0.22 eV where it comes nearest. In that state, with one unpaired electron and 59% of the atoms' spin on one Pt, it has 1 O at 1.00 Å.", "At a charge of −1 at least one starting structure didn't settle, or rearranged the whole cell, and is left out."], "on_the_method": {"known_error": "This sort of defect wasn't checked systematically, but donors' levels deeper than 0.1 eV were 0.4 eV from measured ones on average, and anion vacancies' 0.6 eV; formation energies were 0.5 eV off for Schottky and Frenkel pairs, nearly all in halides, and a like calculation of neutral oxygen vacancies was 0.8 eV off."}}, "run_times": {"this_property": ["Our DFT code, r²SCAN single point (22 atoms, 32 k-points): 12 s on 4 vCPUs (AMD EPYC).", "Our DFT code, HSE06 single point with band energies (22 atoms, 3×3×3 k-mesh, bands at 3 k-points): 65 s on 16 vCPUs (AMD EPYC).", "Our DFT code, r²SCAN single point with band energies (22 atoms, 80 k-points, bands at 4 k-points): 21 s on 4 vCPUs (AMD EPYC).", "Our DFT code, r²SCAN DFPT Γ-point phonons, permittivity and Born charges with their ground state (22 atoms, 32 k-points, further k-points of its own for the field's response): 38 s on 16 vCPUs (AMD EPYC).", "pydefect, finite-size charge corrections, 11 runs: 2 s each on 4 vCPUs (AMD EPYC), summing to 22 s.", "Its runs, timed or not, include those on the perfect crystal, and any on an element, but not those behind its hull of competing phases."]}}